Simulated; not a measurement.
{"formula": "PtBi2Te", "space_group": "R-3m", "property": "Bader charges", "method": {"name": "r²SCAN+rVV10, with Bader's analysis of the density", "program": "our DFT code", "known_error": "In our tests on over 100 crystals, our DFT code's and VASP's mean charges of an element differed by 0.01 e in the median, and by about 0.3 e at most, in perchlorates, where our DFT code's match a calculation with all the electrons."}, "notes": ["A Bader charge is not an oxidation state: in a salt it's usually smaller, and in an alloy it also counts how the atoms share the space.", "Our own script averages the atoms' charges, and gives any maximum of the density on a bond between two like atoms of a non-metal or metalloid to those atoms.", "Electrons between the atoms, as in an electride, count as an atom's unless the density has a maximum there.", "The values leave out spin–orbit coupling."], "values": {"mean_charges_e": {"Pt": -0.92, "Bi": 0.68, "Te": -0.44}, "mean_basin_volumes_Å3": {"Pt": 25.1, "Bi": 24.8, "Te": 34.4}}, "structure": {"cell": {"a": 4.159, "c": 21.832}, "sites": [["Pt", "3a", 0, 0, 0], ["Bi", "6c", 0, 0, 0.266], ["Te", "3b", 0, 0, 0.5]], "relaxed_in": "r²SCAN+rVV10", "starting_structure": "a calculated one from the Alexandria database"}, "ground_state": {"method": "r²SCAN+rVV10", "program": "our DFT code", "energy_above_hull_meV_per_atom": 116, "magnetic_order": "none"}, "run_times": {"this_property": ["Our DFT code, r²SCAN+rVV10 single point with Bader charges (4 atoms, 2,048 k-points): 29 s on 4 vCPUs (Intel Xeon)."]}}